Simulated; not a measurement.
{"formula": "Sn2OF5", "space_group": "C2/m", "property": "surface energy and band edges", "of": {"face": "(1 0 0)", "termination": "F, with F at 0.18 Å and F at 0.98 Å beneath it as cut"}, "method": {"name": "r²SCAN on a slab, with HSE06 for the band edges that are marked so", "program": "dft", "known_error": "In our tests on ten faces, ionisation energies were on average 0.4 eV off in HSE06 and 0.8 in r²SCAN, and up to 1.1 and 1.7 too low (MgO), and seven faces' affinities 0.3 and 0.4 eV off on average, and up to 0.9 and 1.2; the surface energy is untested."}, "notes": ["The band edges are the crystal's own, and leave out the face's states in the gap.", "The cut breaks 7.2 Sn–F (2.10 to 2.46 Å) bonds per nm², for the two new faces together.", "The slab is bare and stoichiometric. A learned potential (PET-OMat) chose its cut and starting positions, from which r²SCAN relaxed it, with its middle held. A reconstruction may have been missed.", "The values leave out spin–orbit coupling.", "The remaining notes are on the crystal's structure and ground state.", "The gap of a halide in r²SCAN is typically 25 to 35% too narrow, by our tests."], "values": {"surface_energy_J_per_m2": 0.39, "ionisation_energy_eV": 8.55, "electron_affinity_eV": 6.0, "ionisation_energy_hse06_eV": 9.08, "electron_affinity_hse06_eV": 5.76, "gap_at_face_eV": 2.37, "filled_surface_states_above_valence_top_eV": 0.17, "tensile_surface_stress_averaged_over_directions_N_per_m": 0.4, "outer_atoms_move_out_from_slab_middle_A": {"F": 0.0}}, "structure": {"cell": {"a": 9.185, "b": 6.685, "c": 8.33, "beta": 116.46}, "sites": [["Sn", "2a", 0, 0, 0], ["Sn", "2c", 0, 0, 0.5], ["Sn", "4i", 0.4718, 0, 0.1759], ["O", "4g", 0, 0.3053, 0], ["F", "4i", 0.1038, 0, 0.2609], ["F", "4i", 0.2225, 0, -0.0014], ["F", "4i", 0.2995, 0, 0.6473], ["F", "8j", 0.087, 0.2908, 0.7001]], "relaxed_in": "r²SCAN", "starting_structure": "a measured one from the Crystallography Open Database", "slab": {"atoms": 80, "thickness_A": 20.6, "surface_cell": {"a": 6.69, "b": 8.33, "gamma": 90.0}}}, "ground_state": {"method": "r²SCAN", "program": "dft", "energy_above_hull_meV_per_atom": 0, "magnetic_order": "none"}, "run_times": {"this_property": ["The learned potential PET-OMat, first guess at the structure, which DFT may not use (16 atoms): 9 s on 4 vCPUs (Intel Xeon).", "The learned potential PET-OMat, screening and relaxations of candidate slabs, 3 runs (at most 128 atoms): from 85 s (1 face) to 8.8 min (13 faces) on 16 vCPUs, summing to 14 min.", "r²SCAN relaxation in a fixed cell, 6 runs (6 k-points, cell with vacuum): from 25 s (48 atoms, 8 steps) to 69 s (80 atoms, 9 steps) on 16 vCPUs (AMD EPYC), summing to 4.2 min.", "r²SCAN single point, 10 runs: from 8 s (32 atoms, 36 k-points) to 54 s (80 atoms, 12 k-points, cell with vacuum) on 16 vCPUs (AMD EPYC), summing to 4.8 min.", "r²SCAN single point, 3 runs: from 12 s (16 atoms, 60 k-points) to 32 s (48 atoms, 4 k-points, cell with vacuum) on 4 vCPUs (AMD EPYC), summing to 57 s.", "r²SCAN single point with band energies, 3 runs (cell with vacuum): from 58 s (80 atoms, 9 k-points, bands at 16 k-points) to 2.8 min (80 atoms, 12 k-points, bands at 29 k-points) on 16 vCPUs (AMD EPYC), summing to 5.0 min.", "r²SCAN single point with band energies, 2 runs (16 atoms, bands at 1 k-point): 8 s (45 k-points) and 9 s (48 k-points) on 4 vCPUs (AMD EPYC).", "HSE06 single point with band energies (16 atoms, 48 k-points, bands at 2 k-points): 28 s on 16 vCPUs (AMD EPYC).", "HSE06 single point, 3 runs (cell with vacuum): from 9.4 min (48 atoms, 6 k-points) to 70 min (64 atoms, 4 k-points) on 16 vCPUs (AMD EPYC), summing to 95 min.", "Together these used 33 vCPU-hours.", "These runs were for 3 cuts of its faces together."]}}